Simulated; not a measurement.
{"subject": "A step of wet etching: the Si–N bond of SiF₃–NHSiH₃, attacked in water by H₃PO₄, with 1 further water molecule", "context": "The cluster is a free molecule that stands for one site of silicon nitride, with no lattice to hold it. The etchant is met in hot phosphoric acid. Clusters and etchants are crossed systematically, so this needn't be a workable etch, and one step's rate isn't a film's etch rate.", "cluster_smiles": "F[Si:1](F)(F)[NH:2][SiH3]", "etchant_smiles": "[OH:3]P(O)(O)=O", "numbered_atoms": "1 is the centre, 2 leaves it, and 3 or an atom like it attacks. Protons on N, O, S and halogens are free to move, so the names are of the starting forms.", "total_charge": 0, "method": {"search": "A learned potential (OrbMol-v2), with a correction for the solvent that we fitted to DFT, searched at random for the complexes, intermediates and saddles, with protons passing directly or by way of the other molecules. It kept only paths on which the named etchant breaks the named bond, though a water may bind the centre too, and which leave the cluster's other bonds whole. So an attack by another of the molecules, on another bond or on a capping group may be faster. Most of that search ran on a quicker network that we taught to copy the potential, which then refined the lowest. All structures are closed shells, so no path by way of radicals, or of the solid's own electrons and holes, was searched.", "structures_and_vibrations": "B3LYP-D4 in PySCF, in a C-PCM continuum of water with SMD's radii (but at least 2 Å for metals), then converged the lowest candidates, followed each saddle downhill to both its ends by relaxations in short steps, and gave the vibrations, by differences of its forces. Its basis is def2-SVP on H to F, and def2-TZVP on heavier atoms without the main groups' f functions, with diffuse functions on N, chalcogens and halogens. Every structure, vibration and energy here is from DFT or beyond. ", "energies": "Final energies are single points by PySCF, in the def2-TZVPD basis with density fitting, in SMD's continuum of water at 25 °C, with SMD18's radii for Br and I and at least 2 Å for each metal. Elements past Kr have def2's scalar-relativistic core potentials, and there is no other relativity, no spin–orbit coupling and no counterpoise correction. The second continuum is C-PCM, with 1.2 times the van der Waals radii (1.32 Å for H, and at least 2.4 Å for metals) and no surface tensions. The values in a vacuum are on the same structures. There most ions with two or more negative charges don't bind their last electrons, which only the basis holds in. CCSD(T) is a composite estimate of its basis limit in a vacuum, with ωB97M-V's solvation energy added: Hartree–Fock in quadruple zeta, MP2's correlation extrapolated from triple and quadruple zeta (both by PySCF), and Psi4's DLPNO-CCSD(T) less its local MP2 in triple zeta, with its normal cut-offs, but for a tight one on pairs and looser ones on triples. The bases are jun-cc-pV(n+d)Z for H, B to F and Al to Cl, cc-pwCVnZ for the d block, and aug-cc-pwCVnZ less its highest diffuse shell for the heavier p block, with core potentials from Cu on. The d block's outer cores and the heavier p block's d shells are correlated, and other cores are frozen. On 14 small reactions of ours, the local approximation was 0.014 eV (0.6% of their mean size) from canonical CCSD(T) on average, and at most 0.04 eV (3%), and bound every complex a little too weakly.", "charges_and_bond_orders": "Charges, Wiberg's bond orders (both in intrinsic atomic orbitals) and frontier levels are ωB97M-V's in SMD. Atoms are numbered by their lines in that point's own structure, and angles are in degrees.", "free_energies": "A free energy adds to each method's energy the zero-point and thermal terms of a rigid rotor and harmonic oscillator, with Grimme's free-rotor entropy for soft modes, at 1 mol/L. Each state is the lowest arrangement that was found for it, with no symmetry number or entropy of conformers, so values are for one bond. Changes of conformer and of hydrogen bonds, the moves of protons away from an intermediate's centre or within the reactants' and products' complexes, and a metal's uptake of water are all taken to be fast.", "barriers_and_rates": "The barrier is the largest rise in free energy along the path, from the separate reactants, their complex, or any intermediate that is reached before that rise's top. B3LYP-D4, with estimated thermal terms, judges which minima off the path are so reached. But where such a minimum seemed deep enough to raise the barrier, and its way in lay within about 30 kJ/mol of that top, ωB97M-V at 25 °C settles it for all methods. Every method's barrier is along the path that is lowest by ωB97M-V, which needn't be its own lowest. Rates are Eyring's, with no tunnelling or recrossing. The continuum is that of pure water at 25 °C at every temperature, which is a rough stand-in for a hot or concentrated bath, and its own entropy is counted in the energy. Bringing molecules together costs a gas's entropy here, so a barrier from the separate reactants probably grows too fast with temperature, by roughly 15 kJ/mol in 100 K, and these rates give no reliable activation energy."}, "known_errors": "These calculations missed their check against measurements, in every method. On 31 measured rates of molecules in water, ωB97M-V's barriers are 13 kJ/mol (17%) off on average, which is over a hundredfold in rate. It orders 49 of 53 clearly different pairs of molecules' rates rightly, but its differences are about as far off as the measured ones are large. Against 19 etch rates of Si, Ge and their compounds, each taken as one site's barrier, it's 27 kJ/mol (30%) off, and orders only 16 of 21 clear pairs rightly, so it doesn't predict selectivities. Its 22 activation energies are 30 kJ/mol (51%) too low on average. No molecule tested an oxidation, fluoride's attack on Si, or any bond of Si or Ge but Si–O, and nothing tested HfO₂, ZrO₂, a low-k film or any III–V compound but AlN. For Si–N bonds, ωB97M-V's barriers are 38 kJ/mol (40%) too low on average against six etch rates of silicon nitride, and they wrongly make it faster than silica in dilute HF. In our own tests, three new searches in place of the one, with an earlier and less thorough way of following them up, moved 102 barriers by 4 kJ/mol (6%) on average, 13 of them by over 10, and by at most 26. Converging and vibrating the structures again in a triple-zeta basis on every atom moved 21 smaller cases' barriers by 1.2 kJ/mol (1.4%) on average, and by at most 4. The forces leave out the grid's response. Adding it, on a finer grid, moved 34 structures' free energies by 0.3 kJ/mol on average (0.4% of a typical barrier), and by at most 3.", "separate_reactants": {"about": "The zero of every level is the cluster alone at 1 mol/L, and the etchant together with its waters at 1 mol/L, each in the continuum.", "cluster": {"centre": "Si2", "centre's_charge": 2.09, "centre's_neighbours": [{"atoms": "Si2–N5", "group": "NH(Si), which leaves", "length_ang": 1.665, "bond_order": 0.86, "charge": -1.22, "hydrogen_bonds_accepted": 0}, {"atoms": "Si2–F1", "group": "F", "length_ang": 1.595, "bond_order": 0.65, "charge": -0.57, "hydrogen_bonds_accepted": 0, "angle_from_the_leaving_atom": 115}, {"atoms": "Si2–F3", "group": "F", "length_ang": 1.59, "bond_order": 0.65, "charge": -0.57, "hydrogen_bonds_accepted": 0, "angle_from_the_leaving_atom": 111}, {"atoms": "Si2–F4", "group": "F", "length_ang": 1.592, "bond_order": 0.65, "charge": -0.57, "hydrogen_bonds_accepted": 0, "angle_from_the_leaving_atom": 113}], "highest_filled_eV": -10.574, "lowest_empty_eV": 0.729, "imaginary_modes_counted_as_real_per_cm": ["52i"]}, "etchant_with_its_waters": {"molecules": "H₃PO₄ + H₂O", "highest_filled_eV": -11.222}}, "mechanism": "associative: the centre takes a new group, and the bond breaks afterwards", "lowest_path_found": [{"point": "the reactants' complex", "molecules": "Si₂H₄NF₃ + H₃PO₄ + H₂O", "free_energy_at_25_C_kJ_per_mol": {"ωB97M-V": 22.2, "PBE0-D3(BJ)": 19.3, "r²SCAN-D4": 18.4, "LC-ωPBE-D3(BJ)": 22.0, "CCSD(T)": 24.9, "ωB97M-V in C-PCM": 25.5}, "energy_without_thermal_terms_by_ωB97M-V_kJ_per_mol": -29.3, "centre": "Si2", "centre's_charge": 2.06, "centre's_neighbours": [{"atoms": "Si2–N5", "group": "NH(Si), which leaves", "length_ang": 1.66, "bond_order": 0.88, "charge": -1.22, "hydrogen_bonds_accepted": 0}, {"atoms": "Si2–F1", "group": "F", "length_ang": 1.591, "bond_order": 0.66, "charge": -0.57, "hydrogen_bonds_accepted": 0, "angle_from_the_leaving_atom": 115}, {"atoms": "Si2–F3", "group": "F", "length_ang": 1.602, "bond_order": 0.63, "charge": -0.57, "hydrogen_bonds_accepted": 0, "angle_from_the_leaving_atom": 115}, {"atoms": "Si2–F4", "group": "F", "length_ang": 1.594, "bond_order": 0.65, "charge": -0.57, "hydrogen_bonds_accepted": 0, "angle_from_the_leaving_atom": 111}]}, {"point": "saddle 1", "what": "Between the two ends of its descents, Si2–O11 forms.", "unstable_mode_per_cm": "65i", "that_mode_mostly_changes": ["Si2–O11"], "free_energy_at_25_C_kJ_per_mol": {"ωB97M-V": 28.6, "PBE0-D3(BJ)": 30.1, "r²SCAN-D4": 25.8, "LC-ωPBE-D3(BJ)": 31.0, "CCSD(T)": 35.6, "ωB97M-V in C-PCM": 29.7}, "energy_without_thermal_terms_by_ωB97M-V_kJ_per_mol": -30.8, "centre": "Si2", "centre's_charge": 2.02, "centre's_neighbours": [{"atoms": "Si2–N5", "group": "NH(Si), which leaves", "length_ang": 1.692, "bond_order": 0.82, "charge": -1.2, "hydrogen_bonds_accepted": 1}, {"atoms": "Si2–F1", "group": "F", "length_ang": 1.625, "bond_order": 0.59, "charge": -0.59, "hydrogen_bonds_accepted": 0, "angle_from_the_leaving_atom": 101}, {"atoms": "Si2–F3", "group": "F", "length_ang": 1.597, "bond_order": 0.64, "charge": -0.57, "hydrogen_bonds_accepted": 0, "angle_from_the_leaving_atom": 121}, {"atoms": "Si2–F4", "group": "F", "length_ang": 1.6, "bond_order": 0.64, "charge": -0.57, "hydrogen_bonds_accepted": 0, "angle_from_the_leaving_atom": 120}, {"atoms": "Si2–O11", "group": "O(P)", "length_ang": 2.375, "bond_order": 0.19, "charge": -1.01, "hydrogen_bonds_accepted": 0, "angle_from_the_leaving_atom": 81}]}, {"point": "intermediate 1", "what": "an adduct", "molecules": "Si₂H₇PNO₄F₃ + H₂O", "free_energy_at_25_C_kJ_per_mol": {"ωB97M-V": 7.8, "PBE0-D3(BJ)": 9.0, "r²SCAN-D4": 5.0, "LC-ωPBE-D3(BJ)": 6.8, "CCSD(T)": 17.2, "ωB97M-V in C-PCM": 10.1}, "energy_without_thermal_terms_by_ωB97M-V_kJ_per_mol": -51.8, "centre": "Si2", "centre's_charge": 1.98, "centre's_neighbours": [{"atoms": "Si2–N5", "group": "NH(Si), which leaves", "length_ang": 1.7, "bond_order": 0.81, "charge": -1.2, "hydrogen_bonds_accepted": 0}, {"atoms": "Si2–F1", "group": "F", "length_ang": 1.671, "bond_order": 0.54, "charge": -0.63, "hydrogen_bonds_accepted": 0, "angle_from_the_leaving_atom": 95}, {"atoms": "Si2–F3", "group": "F", "length_ang": 1.641, "bond_order": 0.58, "charge": -0.58, "hydrogen_bonds_accepted": 1, "angle_from_the_leaving_atom": 123}, {"atoms": "Si2–F4", "group": "F", "length_ang": 1.642, "bond_order": 0.58, "charge": -0.59, "hydrogen_bonds_accepted": 0, "angle_from_the_leaving_atom": 125}, {"atoms": "Si2–O9", "group": "O(P)", "length_ang": 1.869, "bond_order": 0.42, "charge": -0.96, "hydrogen_bonds_accepted": 0, "angle_from_the_leaving_atom": 88}]}, {"point": "saddle 2", "what": "Between the two ends of its descents, H17 moves from O12 to N5.", "unstable_mode_per_cm": "729i", "that_mode_mostly_changes": ["N5–H17", "O12–H17"], "free_energy_at_25_C_kJ_per_mol": {"ωB97M-V": 24.1, "PBE0-D3(BJ)": 18.1, "r²SCAN-D4": 11.6, "LC-ωPBE-D3(BJ)": 18.2, "CCSD(T)": 35.1, "ωB97M-V in C-PCM": 27.1}, "energy_without_thermal_terms_by_ωB97M-V_kJ_per_mol": -37.9, "centre": "Si2", "centre's_charge": 1.99, "centre's_neighbours": [{"atoms": "Si2–N5", "group": "NH(Si), which leaves", "length_ang": 1.778, "bond_order": 0.65, "charge": -1.1, "hydrogen_bonds_accepted": 1}, {"atoms": "Si2–F1", "group": "F", "length_ang": 1.719, "bond_order": 0.47, "charge": -0.62, "hydrogen_bonds_accepted": 1, "angle_from_the_leaving_atom": 89}, {"atoms": "Si2–F3", "group": "F", "length_ang": 1.627, "bond_order": 0.62, "charge": -0.58, "hydrogen_bonds_accepted": 0, "angle_from_the_leaving_atom": 123}, {"atoms": "Si2–F4", "group": "F", "length_ang": 1.671, "bond_order": 0.54, "charge": -0.64, "hydrogen_bonds_accepted": 0, "angle_from_the_leaving_atom": 92}, {"atoms": "Si2–O11", "group": "O(P)", "length_ang": 1.696, "bond_order": 0.61, "charge": -0.96, "hydrogen_bonds_accepted": 0, "angle_from_the_leaving_atom": 118}], "other_changing_bonds": [{"atoms": "N5–H17", "length_ang": 1.378, "bond_order": 0.35}, {"atoms": "O12–H17", "length_ang": 1.161, "bond_order": 0.48}]}, {"point": "intermediate 2", "what": "an adduct", "molecules": "Si₂H₇PNO₄F₃ + H₂O", "free_energy_at_25_C_kJ_per_mol": {"ωB97M-V": -11.2, "PBE0-D3(BJ)": -11.3, "r²SCAN-D4": -13.6, "LC-ωPBE-D3(BJ)": -15.9, "CCSD(T)": -6.0, "ωB97M-V in C-PCM": -7.1}, "energy_without_thermal_terms_by_ωB97M-V_kJ_per_mol": -77.8, "centre": "Si2", "centre's_charge": 2.03, "centre's_neighbours": [{"atoms": "Si2–N5", "group": "NH₂(Si), which leaves", "length_ang": 1.938, "bond_order": 0.46, "charge": -0.95, "hydrogen_bonds_accepted": 0}, {"atoms": "Si2–F1", "group": "F", "length_ang": 1.622, "bond_order": 0.61, "charge": -0.59, "hydrogen_bonds_accepted": 0, "angle_from_the_leaving_atom": 88}, {"atoms": "Si2–F3", "group": "F", "length_ang": 1.658, "bond_order": 0.57, "charge": -0.62, "hydrogen_bonds_accepted": 0, "angle_from_the_leaving_atom": 179}, {"atoms": "Si2–F4", "group": "F", "length_ang": 1.623, "bond_order": 0.61, "charge": -0.59, "hydrogen_bonds_accepted": 0, "angle_from_the_leaving_atom": 88}, {"atoms": "Si2–O7", "group": "O(P)", "length_ang": 1.668, "bond_order": 0.62, "charge": -0.98, "hydrogen_bonds_accepted": 0, "angle_from_the_leaving_atom": 87}]}, {"point": "saddle 3", "what": "Between the two ends of its descents, Si2–O12 forms.", "unstable_mode_per_cm": "56i", "that_mode_mostly_changes": ["Si2–O12"], "free_energy_at_25_C_kJ_per_mol": {"ωB97M-V": 1.3, "PBE0-D3(BJ)": 5.1, "r²SCAN-D4": 0.1, "LC-ωPBE-D3(BJ)": -1.7, "CCSD(T)": 8.1, "ωB97M-V in C-PCM": 6.4}, "energy_without_thermal_terms_by_ωB97M-V_kJ_per_mol": -70.1, "centre": "Si2", "centre's_charge": 2.01, "centre's_neighbours": [{"atoms": "Si2–N5", "group": "NH₂(Si), which leaves", "length_ang": 1.927, "bond_order": 0.47, "charge": -0.94, "hydrogen_bonds_accepted": 0}, {"atoms": "Si2–F1", "group": "F", "length_ang": 1.654, "bond_order": 0.58, "charge": -0.61, "hydrogen_bonds_accepted": 0, "angle_from_the_leaving_atom": 169}, {"atoms": "Si2–F3", "group": "F", "length_ang": 1.617, "bond_order": 0.6, "charge": -0.59, "hydrogen_bonds_accepted": 0, "angle_from_the_leaving_atom": 93}, {"atoms": "Si2–F4", "group": "F", "length_ang": 1.635, "bond_order": 0.6, "charge": -0.6, "hydrogen_bonds_accepted": 0, "angle_from_the_leaving_atom": 86}, {"atoms": "Si2–O11", "group": "O(P)", "length_ang": 1.691, "bond_order": 0.6, "charge": -0.98, "hydrogen_bonds_accepted": 0, "angle_from_the_leaving_atom": 85}, {"atoms": "Si2–O12", "group": "OH₂", "length_ang": 2.941, "bond_order": 0.05, "charge": -0.72, "hydrogen_bonds_accepted": 1, "angle_from_the_leaving_atom": 82}]}, {"point": "intermediate 3", "what": "an adduct", "molecules": "Si₂H₉PNO₅F₃", "free_energy_at_25_C_kJ_per_mol": {"ωB97M-V": -29.9, "PBE0-D3(BJ)": -22.4, "r²SCAN-D4": -29.3, "LC-ωPBE-D3(BJ)": -34.0, "CCSD(T)": -19.2, "ωB97M-V in C-PCM": -26.1}, "energy_without_thermal_terms_by_ωB97M-V_kJ_per_mol": -107.2, "centre": "Si2", "centre's_charge": 1.95, "centre's_neighbours": [{"atoms": "Si2–N5", "group": "NH₂(Si), which leaves", "length_ang": 1.938, "bond_order": 0.45, "charge": -0.94, "hydrogen_bonds_accepted": 0}, {"atoms": "Si2–F1", "group": "F", "length_ang": 1.671, "bond_order": 0.54, "charge": -0.63, "hydrogen_bonds_accepted": 0, "angle_from_the_leaving_atom": 87}, {"atoms": "Si2–F3", "group": "F", "length_ang": 1.659, "bond_order": 0.55, "charge": -0.63, "hydrogen_bonds_accepted": 0, "angle_from_the_leaving_atom": 90}, {"atoms": "Si2–F4", "group": "F", "length_ang": 1.667, "bond_order": 0.55, "charge": -0.62, "hydrogen_bonds_accepted": 0, "angle_from_the_leaving_atom": 175}, {"atoms": "Si2–O11", "group": "O(P)", "length_ang": 1.777, "bond_order": 0.49, "charge": -0.97, "hydrogen_bonds_accepted": 0, "angle_from_the_leaving_atom": 88}, {"atoms": "Si2–O12", "group": "OH₂", "length_ang": 1.921, "bond_order": 0.38, "charge": -0.69, "hydrogen_bonds_accepted": 0, "angle_from_the_leaving_atom": 86}], "imaginary_modes_counted_as_real_per_cm": ["14i"]}, {"point": "saddle 4", "what": "Between the two ends of its descents, Si2–N5 breaks, H17 moves from O12 to O7 and H19 moves from O10 to N5.", "unstable_mode_per_cm": "53i", "that_mode_mostly_changes": ["Si2–N5"], "free_energy_at_25_C_kJ_per_mol": {"ωB97M-V": 20.7, "PBE0-D3(BJ)": 25.8, "r²SCAN-D4": 18.3, "LC-ωPBE-D3(BJ)": 20.6, "CCSD(T)": 30.4, "ωB97M-V in C-PCM": 19.0}, "energy_without_thermal_terms_by_ωB97M-V_kJ_per_mol": -39.8, "centre": "Si2", "centre's_charge": 2.03, "centre's_neighbours": [{"atoms": "Si2–N5", "group": "NH₂(Si), which leaves", "length_ang": 3.24, "bond_order": 0.04, "charge": -1.02, "hydrogen_bonds_accepted": 0}, {"atoms": "Si2–F1", "group": "F", "length_ang": 1.627, "bond_order": 0.6, "charge": -0.59, "hydrogen_bonds_accepted": 0, "angle_from_the_leaving_atom": 66}, {"atoms": "Si2–F3", "group": "F", "length_ang": 1.67, "bond_order": 0.55, "charge": -0.63, "hydrogen_bonds_accepted": 0, "angle_from_the_leaving_atom": 91}, {"atoms": "Si2–F4", "group": "F", "length_ang": 1.62, "bond_order": 0.6, "charge": -0.6, "hydrogen_bonds_accepted": 0, "angle_from_the_leaving_atom": 171}, {"atoms": "Si2–O11", "group": "O(P)", "length_ang": 1.827, "bond_order": 0.46, "charge": -0.95, "hydrogen_bonds_accepted": 0, "angle_from_the_leaving_atom": 83}, {"atoms": "Si2–O12", "group": "OH", "length_ang": 1.675, "bond_order": 0.68, "charge": -0.86, "hydrogen_bonds_accepted": 1, "angle_from_the_leaving_atom": 74}], "other_changing_bonds": [{"atoms": "O7–H17", "length_ang": 1.02, "bond_order": 0.66}]}, {"point": "the products' complex", "molecules": "SiH₃PO₅F₃⁻ + SiH₆N⁺", "free_energy_at_25_C_kJ_per_mol": {"ωB97M-V": -51.5, "PBE0-D3(BJ)": -46.5, "r²SCAN-D4": -54.6, "LC-ωPBE-D3(BJ)": -52.4, "CCSD(T)": -43.9, "ωB97M-V in C-PCM": -52.9}, "energy_without_thermal_terms_by_ωB97M-V_kJ_per_mol": -122.0, "centre": "Si2", "centre's_charge": 2.02, "centre's_neighbours": [{"atoms": "Si2–N5", "group": "NH₃(Si), which leaves", "length_ang": 3.625, "bond_order": 0, "charge": -0.79, "hydrogen_bonds_accepted": 0}, {"atoms": "Si2–F1", "group": "F", "length_ang": 1.631, "bond_order": 0.61, "charge": -0.6, "hydrogen_bonds_accepted": 0}, {"atoms": "Si2–F3", "group": "F", "length_ang": 1.679, "bond_order": 0.53, "charge": -0.64, "hydrogen_bonds_accepted": 0}, {"atoms": "Si2–F4", "group": "F", "length_ang": 1.706, "bond_order": 0.49, "charge": -0.63, "hydrogen_bonds_accepted": 0}, {"atoms": "Si2–O11", "group": "O(P)", "length_ang": 1.701, "bond_order": 0.59, "charge": -0.97, "hydrogen_bonds_accepted": 0}, {"atoms": "Si2–O12", "group": "OH", "length_ang": 1.665, "bond_order": 0.7, "charge": -0.89, "hydrogen_bonds_accepted": 1}]}], "barrier": {"at_25_C_kJ_per_mol": {"ωB97M-V": 50.5, "PBE0-D3(BJ)": 48.2, "r²SCAN-D4": 47.6, "LC-ωPBE-D3(BJ)": 54.6, "CCSD(T)": 49.7, "ωB97M-V in C-PCM": 45.1}, "range_over_the_methods_kJ_per_mol": 9.5, "that_range_as_percent_of_ωB97M-V's_barrier": 19, "by_ωB97M-V_it_runs": "from intermediate 3 to saddle 4", "its_parts_by_ωB97M-V_kJ_per_mol": {"energy_in_a_vacuum": 35.8, "the_continuum": 31.6, "zero_point_energy": -12.5, "thermal_enthalpy": 2.3, "minus_T_times_entropy": -6.7}, "the_same_rise_by_the_structures'_B3LYP-D4_kJ_per_mol": 55.1}, "rates": [{"celsius": 25, "barrier_by_ωB97M-V_kJ_per_mol": 50.5, "log10_of_the_rate_per_second_with_1_mol_per_L_of_etchant": {"ωB97M-V": 3.9, "PBE0-D3(BJ)": 4.3, "r²SCAN-D4": 4.4, "LC-ωPBE-D3(BJ)": 3.2, "CCSD(T)": 4.1, "ωB97M-V in C-PCM": 4.9}}, {"celsius": 80, "barrier_by_ωB97M-V_kJ_per_mol": 49.8, "log10_of_the_rate_per_second_with_1_mol_per_L_of_etchant": {"ωB97M-V": 5.5, "PBE0-D3(BJ)": 5.8, "r²SCAN-D4": 5.9, "LC-ωPBE-D3(BJ)": 4.9, "CCSD(T)": 5.6, "ωB97M-V in C-PCM": 6.3}}, {"celsius": 160, "barrier_by_ωB97M-V_kJ_per_mol": 53.4, "log10_of_the_rate_per_second_with_1_mol_per_L_of_etchant": {"ωB97M-V": 6.5, "PBE0-D3(BJ)": 6.3, "r²SCAN-D4": 6.9, "LC-ωPBE-D3(BJ)": 6.2, "CCSD(T)": 5.4, "ωB97M-V in C-PCM": 6.4}}], "another_path": {"mechanism": "associative: the centre takes a new group, and the bond breaks afterwards", "points": ["the reactants' complex", "saddle 1", "intermediate 1", "saddle 2", "intermediate 2", {"point": "saddle 5", "what": "Between the two ends of its descents, Si2–N5 breaks and H17 moves from O7 to N5.", "unstable_mode_per_cm": "146i", "that_mode_mostly_changes": ["N5–H17"], "free_energy_at_25_C_kJ_per_mol": {"ωB97M-V": 22.0, "PBE0-D3(BJ)": 23.2, "r²SCAN-D4": 16.7, "LC-ωPBE-D3(BJ)": 23.1, "CCSD(T)": 24.5, "ωB97M-V in C-PCM": 25.0}, "energy_without_thermal_terms_by_ωB97M-V_kJ_per_mol": -32.9, "centre": "Si2", "centre's_charge": 2.14, "centre's_neighbours": [{"atoms": "Si2–N5", "group": "NH₂(Si), which leaves", "length_ang": 3.156, "bond_order": 0.04, "charge": -1.03, "hydrogen_bonds_accepted": 0}, {"atoms": "Si2–F1", "group": "F", "length_ang": 1.578, "bond_order": 0.67, "charge": -0.56, "hydrogen_bonds_accepted": 0, "angle_from_the_leaving_atom": 73}, {"atoms": "Si2–F3", "group": "F", "length_ang": 1.577, "bond_order": 0.67, "charge": -0.56, "hydrogen_bonds_accepted": 0, "angle_from_the_leaving_atom": 69}, {"atoms": "Si2–F4", "group": "F", "length_ang": 1.585, "bond_order": 0.66, "charge": -0.56, "hydrogen_bonds_accepted": 0, "angle_from_the_leaving_atom": 173}, {"atoms": "Si2–O10", "group": "O(P)", "length_ang": 1.597, "bond_order": 0.74, "charge": -0.98, "hydrogen_bonds_accepted": 0, "angle_from_the_leaving_atom": 78}], "other_changing_bonds": [{"atoms": "N5–H17", "length_ang": 2.661, "bond_order": 0}]}, "the products' complex"], "barrier_at_25_C_kJ_per_mol": {"ωB97M-V": 51.9, "PBE0-D3(BJ)": 45.6, "r²SCAN-D4": 46.0, "LC-ωPBE-D3(BJ)": 57.1, "CCSD(T)": 43.8, "ωB97M-V in C-PCM": 51.1}}, "other_minima": [{"point": "intermediate 4", "what": "an adduct", "molecules": "Si₂H₆NOF₃ + H₃PO₄", "free_energy_at_25_C_kJ_per_mol": {"ωB97M-V": -9.0, "PBE0-D3(BJ)": -9.8, "r²SCAN-D4": -12.6, "LC-ωPBE-D3(BJ)": -12.7, "CCSD(T)": -3.9, "ωB97M-V in C-PCM": -8.4}, "energy_without_thermal_terms_by_ωB97M-V_kJ_per_mol": -79.1, "centre": "Si2", "centre's_charge": 2.02, "centre's_neighbours": [{"atoms": "Si2–N5", "group": "NH₂(Si), which leaves", "length_ang": 1.937, "bond_order": 0.46, "charge": -0.95, "hydrogen_bonds_accepted": 0}, {"atoms": "Si2–F1", "group": "F", "length_ang": 1.627, "bond_order": 0.6, "charge": -0.59, "hydrogen_bonds_accepted": 0, "angle_from_the_leaving_atom": 88}, {"atoms": "Si2–F3", "group": "F", "length_ang": 1.632, "bond_order": 0.59, "charge": -0.59, "hydrogen_bonds_accepted": 0, "angle_from_the_leaving_atom": 87}, {"atoms": "Si2–F4", "group": "F", "length_ang": 1.669, "bond_order": 0.56, "charge": -0.62, "hydrogen_bonds_accepted": 0, "angle_from_the_leaving_atom": 178}, {"atoms": "Si2–O12", "group": "OH", "length_ang": 1.664, "bond_order": 0.69, "charge": -0.87, "hydrogen_bonds_accepted": 1, "angle_from_the_leaving_atom": 88}]}], "net_reaction": {"about": "That bond's reaction with the neutral reagent, between separate molecules in the continuum with no explicit water, each at 1 mol/L but for water, which is pure. Against eight measured equilibria, ωB97M-V's net reactions are 28 kJ/mol (109%) too favourable for the four in which HF replaces a borate's OH, and 6 (47%) off on average for the rest.", "smiles": "F[Si](F)(F)N[SiH3] + O=P(O)(O)O >> N[SiH3] + O=P(O)(O)O[Si](F)(F)F", "free_energy_at_25_C_kJ_per_mol": {"ωB97M-V": -6.0, "PBE0-D3(BJ)": -4.5, "r²SCAN-D4": -9.4, "LC-ωPBE-D3(BJ)": -3.5, "CCSD(T)": -8.1, "ωB97M-V in C-PCM": -10.7}, "energy_without_thermal_terms_by_ωB97M-V_kJ_per_mol": -6.4}, "other_saddles_or_held_points": {"about": "These are the structures' own B3LYP-D4 energies, with no thermal terms, above the reactants' complex. None is on the paths above.", "list": [{"between": ["intermediate 4", "intermediate 3"], "is_a_saddle": true, "energy_kJ_per_mol": -23.4, "changing_bonds_ang": ["Si–O 2.80"]}, {"between": ["intermediate 4", "an adduct"], "is_a_saddle": true, "energy_kJ_per_mol": 6.7, "changing_bonds_ang": ["N–H 1.30", "O–H 1.47", "O–H 1.21", "O–H 1.04"]}, {"between": ["the reactants' complex", "an adduct"], "is_a_saddle": true, "energy_kJ_per_mol": 14.8, "changing_bonds_ang": ["Si–O 3.04"]}]}, "starts_in_the_search": 10253, "series": ["Si–NHSiH₃, with NH₂ or F on the centre, in which what changes is the number of F groups on the centre", "Si–NHSiH₃, with OH or F on the centre, in which what changes is the number of F groups on the centre", "SiF–NHSiH₃, with F or NHSiH₃ on the centre, in which what changes is the number of NHSiH₃ groups on the centre", "SiF₃ bound to N, in which what changes is the group that leaves", "SiF₃ bound to SiH₃ through a bridge, in which what changes is the bridge", "SiF₃–NHSiH₃ with each etchant"], "structures_ang": {"the separate cluster": ["F -2.493 -0.786 0.443", "Si -0.960 -1.150 0.191", "F -0.866 -1.523 -1.352", "F -0.737 -2.488 1.025", "N 0.131 0.044 0.590", "Si 0.981 1.204 -0.412", "H 0.312 0.137 1.595", "H 0.671 2.580 0.040", "H 0.517 0.998 -1.800", "H 2.444 0.985 -0.320"], "the reactants' complex": ["F 2.103 -1.811 -1.279", "Si 2.072 -0.339 -0.675", "F 1.436 0.562 -1.836", "F 3.589 0.141 -0.592", "N 1.334 -0.216 0.807", "Si 1.736 0.735 2.217", "O -3.322 -1.910 -0.560", "P -2.037 -1.023 -0.311", "O -2.604 0.375 -0.692", "O -0.936 -1.423 -1.385", "O -1.416 -1.170 1.023", "O -0.892 2.279 -0.832", "H 0.400 -0.659 0.880", "H 3.099 1.278 2.030", "H 0.770 1.850 2.381", "H 1.682 -0.121 3.425", "H -3.237 -2.839 -0.283", "H -1.920 1.140 -0.728", "H -1.187 -1.310 -2.318", "H -0.118 1.951 -1.320", "H -0.552 2.509 0.048"], "saddle 1": ["F 0.636 -1.198 -2.863", "Si 0.069 -0.191 -1.721", "F -0.340 1.048 -2.642", "F -1.234 -1.008 -1.283", "N 1.403 -0.118 -0.682", "Si 3.028 -0.717 -0.991", "O -1.952 2.507 1.863", "P -1.799 1.201 0.983", "O -1.529 0.135 2.072", "O -3.210 0.918 0.321", "O -0.792 1.317 -0.101", "O 0.263 -1.613 1.676", "H 1.346 0.621 0.021", "H 2.992 -2.186 -1.166", "H 3.630 -0.103 -2.199", "H 3.829 -0.361 0.202", "H -2.213 3.308 1.375", "H -0.814 -0.595 1.889", "H -3.954 0.806 0.940", "H -0.107 -2.474 1.420", "H 0.749 -1.296 0.886"], "intermediate 1": ["F -0.660 3.066 1.177", "Si -0.293 1.542 0.595", "F -1.883 1.137 0.542", "F 0.390 1.119 2.027", "N 0.571 2.108 -0.756", "Si 1.366 1.236 -2.030", "O 1.624 -1.404 1.629", "P 0.470 -1.539 0.575", "O 0.069 -0.195 0.010", "O -0.701 -2.314 1.184", "O 1.056 -2.474 -0.531", "O -2.985 -1.419 0.811", "H 0.613 3.123 -0.836", "H 0.433 0.413 -2.839", "H 2.447 0.348 -1.534", "H 1.972 2.263 -2.915", "H 1.536 -0.634 2.226", "H -1.692 -1.961 1.003", "H 1.872 -2.172 -0.974", "H -3.394 -1.770 0.003", "H -2.813 -0.474 0.631"], "saddle 2": ["F 1.351 -0.287 0.956", "Si -0.269 -0.833 1.142", "F 0.182 -1.614 2.497", "F -1.845 -1.353 1.336", "N -0.164 -1.553 -0.479", "Si 1.376 -2.215 -1.098", "O -0.248 2.367 -0.608", "P -0.240 2.177 0.867", "O 1.159 2.383 1.561", "O -1.082 3.244 1.656", "O -0.787 0.776 1.281", "O -0.770 0.314 -2.090", "H -0.937 -2.210 -0.634", "H 2.108 -2.937 -0.036", "H 2.190 -1.112 -1.645", "H 1.002 -3.154 -2.180", "H -0.517 -0.551 -1.358", "H 1.740 1.601 1.467", "H -1.927 3.497 1.242", "H -1.722 0.280 -2.293", "H -0.600 1.180 -1.584"], "intermediate 2": ["F -0.638 -0.153 2.918", "Si 0.195 -0.583 1.594", "F 1.608 -0.706 2.454", "F 0.254 -2.148 1.168", "N -1.464 -0.458 0.600", "Si -2.162 1.198 0.323", "O 0.784 0.610 0.588", "P 1.959 0.963 -0.395", "O 1.380 0.777 -1.831", "O 3.004 -0.228 -0.272", "O 2.518 2.304 -0.162", "O -0.372 -1.143 -2.048", "H -1.272 -0.874 -0.331", "H -3.626 1.031 0.213", "H -1.581 1.701 -0.934", "H -1.807 2.045 1.477", "H -2.162 -1.073 1.035", "H 0.720 0.018 -1.961", "H 3.572 -0.201 0.518", "H 0.036 -2.021 -2.126", "H -0.946 -1.058 -2.827"], "saddle 3": ["F -1.833 -0.825 1.755", "Si -1.533 -0.148 0.277", "F -2.569 1.090 0.386", "F -2.321 -1.380 -0.456", "N -0.957 0.356 -1.492", "Si 0.107 1.825 -1.678", "O 0.491 0.808 3.283", "P 0.964 0.271 1.997", "O 2.248 1.084 1.540", "O 1.351 -1.249 2.050", "O -0.015 0.407 0.775", "O 0.427 -2.301 -0.131", "H -1.793 0.443 -2.086", "H -0.380 2.860 -0.749", "H 1.492 1.404 -1.413", "H -0.055 2.256 -3.083", "H 0.075 -3.205 -0.113", "H 2.646 0.803 0.697", "H 1.088 -1.768 1.221", "H -0.462 -0.457 -1.886", "H 1.029 -2.273 -0.893"], "intermediate 3": ["F 0.360 2.641 1.431", "Si 0.027 1.046 1.057", "F -1.453 1.028 1.807", "F 0.865 0.486 2.384", "N -0.814 1.693 -0.565", "Si -1.568 0.535 -1.743", "O 2.117 -1.528 -0.018", "P 0.703 -1.846 0.311", "O 0.102 -2.764 -0.826", "O 0.488 -2.606 1.683", "O -0.196 -0.602 0.432", "O 1.670 1.070 0.061", "H -0.126 2.268 -1.067", "H -2.232 1.385 -2.757", "H -2.561 -0.284 -1.029", "H -0.484 -0.245 -2.362", "H 2.093 0.166 -0.036", "H -0.810 -3.075 -0.684", "H 1.003 -3.426 1.788", "H -1.526 2.370 -0.261", "H 2.342 1.689 0.395"], "saddle 4": ["F -2.318 1.158 0.193", "Si -0.893 1.578 0.857", "F -0.917 3.027 0.027", "F -1.192 2.227 2.312", "N -0.643 -0.065 -1.924", "Si 0.926 -0.113 -2.635", "O 1.440 -0.967 1.154", "P 0.020 -1.316 1.671", "O 0.082 -1.900 3.114", "O -0.547 -2.562 0.925", "O -0.870 -0.099 1.581", "O 0.748 1.395 0.577", "H -1.308 0.635 -2.249", "H 1.525 1.242 -2.533", "H 0.972 -0.505 -4.074", "H 1.747 -1.093 -1.884", "H 1.438 0.003 0.839", "H 0.401 -1.297 3.811", "H -0.650 -2.481 -0.041", "H -1.133 -0.944 -1.757", "H 1.170 2.078 0.035"], "the products' complex": ["F -2.276 -0.010 -2.419", "Si -0.730 -0.111 -1.908", "F -0.187 0.052 -3.489", "F -1.296 -0.245 -0.304", "N 0.974 -1.464 0.991", "Si -0.452 -1.720 2.117", "O 0.981 3.428 -0.719", "P 0.408 2.063 -0.178", "O 1.323 1.301 0.703", "O -0.934 2.512 0.538", "O 0.043 1.351 -1.512", "O 0.062 -1.559 -1.691", "H 1.249 -0.453 0.959", "H -1.390 -2.619 1.425", "H -1.007 -0.392 2.420", "H 0.127 -2.354 3.318", "H 0.595 -1.859 -2.443", "H 1.804 -2.009 1.256", "H -1.410 1.786 0.981", "H 0.737 -1.706 0.003", "H 1.379 4.008 -0.047"], "saddle 5": ["F -0.329 -2.003 0.931", "Si -1.310 -0.771 0.833", "F -2.439 -1.055 -0.231", "F -2.055 -0.696 2.231", "N -0.096 -1.191 -2.049", "Si -0.614 0.024 -3.179", "O 1.897 0.315 0.256", "P 0.797 1.434 0.455", "O 0.711 2.455 -0.595", "O -0.579 0.626 0.574", "O 1.082 1.990 1.871", "O 0.923 0.352 3.819", "H 0.852 -1.548 -2.191", "H 0.522 0.953 -3.379", "H -1.028 -0.506 -4.509", "H -1.775 0.751 -2.610", "H 1.878 -0.146 -0.603", "H -0.714 -1.997 -1.939", "H 0.000 0.209 4.087", "H 1.025 1.329 2.660", "H 1.252 -0.527 3.568"], "intermediate 4": ["F 1.123 -2.178 1.824", "Si -0.130 -1.160 2.022", "F -0.143 -0.249 3.377", "F -1.043 -2.345 2.763", "N 0.964 0.219 1.213", "Si 0.470 1.955 1.400", "O 0.018 0.947 -3.553", "P 0.063 -0.190 -2.457", "O -0.025 -1.503 -3.326", "O -1.273 -0.006 -1.657", "O 1.273 -0.233 -1.608", "O -1.246 -0.922 0.810", "H 1.088 0.002 0.200", "H -1.003 2.011 1.379", "H 1.025 2.425 2.683", "H 1.048 2.695 0.259", "H -1.264 -0.369 -0.719", "H -0.812 -1.598 -3.892", "H -2.043 -1.472 0.882", "H 1.909 0.114 1.605", "H -0.001 1.858 -3.206"]}, "run_times": ["search by a learned potential (OrbMol-v2) plus a model of solvation, 3 runs (11 to 21 atoms): 78 to 1,221 s each on 16 vCPUs (AMD EPYC, Intel Xeon).", "convergence of saddles, with the descents to their ends, by B3LYP-D4 in C-PCM water, in PySCF, 8 runs (21 atoms): 446 to 776 s each on 8 vCPUs (AMD EPYC, Intel Xeon).", "relaxation of the lowest candidates by B3LYP-D4 in C-PCM water, in PySCF, 6 runs (21 atoms): 323 to 466 s each on 8 vCPUs (AMD EPYC, Intel Xeon).", "vibrations by B3LYP-D4 in C-PCM water, in PySCF, 12 runs (11 to 21 atoms): 85 to 781 s each on 16 vCPUs (AMD EPYC).", "def2-TZVPD single points in PySCF, in four functionals in SMD water, and in ωB97M-V also in C-PCM and a vacuum, 19 runs (7 to 21 atoms): 45 to 898 s each on 4 vCPUs (AMD EPYC, Intel Xeon).", "search by a learned potential (OrbMol-v2) plus a model of solvation, 3 runs (7 to 10 atoms): 22 to 213 s each on 4 vCPUs (AMD EPYC).", "relaxation of the lowest candidates by B3LYP-D4 in C-PCM water, in PySCF, 5 runs (7 to 11 atoms): 19 to 437 s each on 4 vCPUs (AMD EPYC).", "vibrations by B3LYP-D4 in C-PCM water, in PySCF, 4 runs (7 to 11 atoms): 32 to 162 s each on 4 vCPUs (AMD EPYC)."]}